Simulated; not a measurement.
{"step": "(EtCp)* + O* → cyclo[C(CHCH3)CHCHCHCH]* + OH*", "abbreviations": {"EtCp": "ethylcyclopentadienyl, C7H9"}, "face": "Rh(211)", "about": "Part of a network of reactions for the thermal atomic layer deposition of Rh on itself. The slab was cut from the crystal at rev-vdW-DF2's lattice (a = 3.811 Å), and is 8.4 Å thick, with its lowest 50% of atoms held. It has (111) terraces three atoms wide, between (100) steps. In rev-vdW-DF2's tests of this slab with Cl, CO and an adatom, a finer k-mesh than the energies' moved an energy of adsorption by up to 0.02 eV (1.3%), a wider cell (where the site was the same) by 0.006 eV (0.4%), and more held layers by 0.03 eV (1.7%), where the percentages are of those energies' mean size. The clean slab has no moment in rev-vdW-DF2, but r²SCAN+rVV10 has a magnetic state that is 2 meV an atom lower, which isn't used.", "method": "Plane-wave PAW DFT in our DFT code. rev-vdW-DF2 made the structures and vibrations, from starts that learned potentials proposed, and r²SCAN+rVV10, optB88-vdW and RPBE are single points on those structures. optB88-vdW is close kin to rev-vdW-DF2, so their agreement shows little, and RPBE has no dispersion, so it binds large fragments too weakly. A star marks what is adsorbed. Each fragment is alone in its cell on a clean face, where a film that grows is crowded and rough. Energies are electronic, with no zero-point energy unless they say so. The slab is Rh72, with its lowest 36 atoms held, in a cell of 1.07 nm² by 25 Å, with a dipole correction. Its k-mesh is 2×2 shifted for structures and 3×3 for energies, which are extrapolated from a Gaussian smearing of 0.2 eV. Each energy had a search for lower electronic states. rev-vdW-DF2's also tested for a magnet, and the other methods have spin only where it found one. Wavenumbers are with the slab held still, so by the reduced mass the stretch of a bond to one of its atoms is too low, by up to about half where that atom is much the lighter. Reactants and products are each at their lowest found, and apart, from runs that aren't among those timed here. Atoms count as bonded within 1.22 times the sum of their covalent radii plus 0.1 Å, and hollows of different stacking aren't told apart.", "search": "The learned potential PET-MAD began 18 scans and 40 guesses with the bonds half made, and refined the lowest, which it also tried at 24 other places. Another learned potential climbed from 32 copies of the lowest tops. DFT tried 3 of the lowest paths, and a lower one may exist. Moves between sites and conformers are taken to be faster than the step. One calculator jumped between all these structures, which is the likely cause of any warning on its trajectory's energy.", "known_errors": ["Against 15 barriers of small molecules on Ru, Rh, Ir and NiAl, derived from measurements (three are those of functionals that match molecular beams, one of them RPBE), the mean absolute error was 0.41 eV (46% of the mean size) in rev-vdW-DF2, 0.50 (55%) in r²SCAN+rVV10, 0.35 (39%) in optB88-vdW and 0.16 (18%) in RPBE. On average rev-vdW-DF2 put the 7 from the gas 0.56 eV (77%) too low, the 5 splittings on the surface 0.29 eV (31%) too low and the 3 recombinations 0.28 eV (22%) too high. In rev-vdW-DF2, 29 differences between them of over 0.2 eV (0.87 on average) were 58% off, and 86% had the right sign. So rev-vdW-DF2 missed our pass mark (0.2 eV and 25%, with differences under 50% off and 85% right in sign). RPBE met it. Trends between faces are barely tested. No measured case had a halogen, a precursor or a large ligand, or was on Mo or a silicide.", "A random 162 steps were searched again on PET-MAD alone, about three times as hard and from another seed. In rev-vdW-DF2 its top was over 0.1 eV lower (about 14% of a typical barrier) in 24, and that much higher in 11. Only 10 of the lower ones were converged saddles that lead to the products, and those were at most 0.5 eV lower.", "As a test of the program alone, VASP made r²SCAN+rVV10 single points on the same structures for 1099 steps of smaller fragments without spin. Its barriers differed from our DFT code's by a mean 0.004 eV (0.6% of their mean size), and by at most 0.03."], "outcome": "The top is a saddle that was converged on DFT's forces, with a negative curvature along its mode. DFT relaxations from its two sides gave the structures before and after it. Those could stop at 0.05 eV/Å, so either may be a shelf and no true minimum.", "top_above_the_reactants_eV": {"rev-vdW-DF2": 1.08, "r²SCAN+rVV10": 1.09, "optB88-vdW": 1.12, "RPBE": 1.38, "range": "0.30 eV, 26% of their mean size (0.04 eV without RPBE)"}, "reaction_energy_eV": {"rev-vdW-DF2": -0.47, "r²SCAN+rVV10": -0.61, "optB88-vdW": -0.44, "RPBE": -0.16, "range": "0.45 eV, 107% of their mean size (0.17 eV without RPBE)", "signs": "agree"}, "rates": {"about": "By transition-state theory, at kT/h over the highest in free energy of the top and the two sides, with no tunnelling, diffusion or count of equivalent paths. Where two fragments meet, a constant is per site, and is to be multiplied by both coverages. The adsorbate's atoms vibrate harmonically on a rigid slab, with imaginary modes and those under 50 cm⁻¹ raised to that, which understates the entropy of what is loosely bound.", "°C": [200, 300, 400], "forward": {"rev-vdW-DF2_zero_point_change_to_the_top_eV": -0.13, "rev-vdW-DF2_prefactor_over_the_top_at_300_°C_per_s": "2.0e+12", "log10_rate_constant_per_s": {"rev-vdW-DF2": [2.2, 4.0, 5.3], "r²SCAN+rVV10": [2.1, 3.9, 5.2], "optB88-vdW": [1.8, 3.6, 5.0], "RPBE": [-1.0, 1.3, 3.0], "range": [3.2, 2.7, 2.3], "range_without_RPBE": [0.4, 0.4, 0.3]}}, "backward": {"rev-vdW-DF2_zero_point_change_to_the_top_eV": -0.11, "rev-vdW-DF2_prefactor_over_the_top_at_300_°C_per_s": "2.5e+12", "log10_rate_constant_per_s": {"rev-vdW-DF2": [-2.9, -0.2, 1.6], "r²SCAN+rVV10": [-4.5, -1.5, 0.6], "optB88-vdW": [-3.1, -0.4, 1.5], "RPBE": [-2.9, -0.2, 1.7], "range": [1.6, 1.3, 1.1], "range_without_RPBE": [1.6, 1.3, 1.0]}}}, "in_rev-vdW-DF2": {"apart": {"(EtCp)*": "C to 1 Rh (×5)", "O*": "O to 2 Rh", "cyclo[C(CHCH3)CHCHCHCH]*": "C to 1 Rh (×5)", "OH*": "O to 2 Rh"}, "along_the_path": {"before": {"eV_against_the_top_on_the_structures_mesh": -0.96, "parting_C5–H6_Å": 1.1, "forming_H6–O17_Å": 2.5, "bonded": "C to 1 Rh (×5); O to 2 Rh"}, "top": {"eV_against_the_top_on_the_structures_mesh": 0.0, "parting_C5–H6_Å": 1.38, "forming_H6–O17_Å": 1.36, "bonded": "C to 1 Rh (×6); O to 2 Rh"}, "after": {"eV_against_the_top_on_the_structures_mesh": -1.34, "parting_C5–H6_Å": 2.82, "forming_H6–O17_Å": 0.98, "bonded": "C to 1 Rh (×6); O to 2 Rh"}}, "at_the_top": {"bonds_to_the_slab_Å": {"C5–Rh(s)": [2.49], "C8–Rh(s)": [2.19], "C9–Rh(s)": [2.11], "C11–Rh(s)": [2.21], "C13–Rh(s)": [2.18], "C15–Rh(s)": [2.13], "O17–Rh(s)": [1.96, 1.97]}, "own_bonds_Å": {"C1–C5": 1.53, "C5–H6": 1.38, "C5–C8": 1.46, "C8–C9": 1.48, "C9–C11": 1.43, "C11–C13": 1.46, "C8–C15": 1.48, "C13–C15": 1.44}, "bader_charge_e": -0.72, "bader_charges_e": {"C1": 0.03, "C5": -0.15, "C8": -0.07, "C9": -0.1, "C11": -0.08, "C13": -0.08, "C15": -0.09, "O17": -0.85}, "work_function_eV": {"clean": 5.15, "with_it": 4.39}, "d_band_centre_of_the_bonded_atoms_when_clean_eV": -1.65, "largest_move_of_a_slab_atom_Å": 0.4, "wavenumbers_cm-1": "1617i 71 94 106 163 217 227 253 279 316 371 394 423 450 541 581 630 648 753 758 768 792 817 857 859 940 970 991 1011 1028 1038 1145 1164 1204 1239 1258 1305 1335 1348 1365 1382 1430 1442 2918 2940 2974 3044 3083 3098 3105 3117", "structure_Å": "C1 0.00 0.00 2.64; H2 0.78 -0.42 1.99; H3 0.47 0.32 3.58; H4 -0.72 -0.80 2.86; C5 -0.70 1.18 1.97; H6 -1.48 0.43 1.11; H7 -1.64 1.49 2.46; C8 0.15 2.36 1.75; C9 1.62 2.37 1.95; H10 2.17 1.50 2.32; C11 2.05 3.73 2.08; H12 3.02 4.05 2.44; C13 0.86 4.59 2.08; H14 0.87 5.61 2.48; C15 -0.30 3.76 1.93; H16 -1.30 4.00 2.28; O17 -2.37 -0.59 1.13; Rh(s) -0.25 1.95 -0.36; Rh(s) 2.28 2.93 0.03; Rh(s) 0.14 4.63 0.03; Rh(s) -4.00 -0.40 0.07; Rh(s) -1.85 -2.16 0.06"}}, "run_times": ["a search for a fragment's poses with the learned potential PET-MAD (88 atoms): 844 s on 16 vCPUs (Intel Xeon).", "a search for a step's saddles with the learned potential PET-MAD (89 atoms): 1,413 s on 16 vCPUs (Intel Xeon).", "rev-vdW-DF2 search for a saddle and its ends in our DFT code, with the learned potential PET-MAD choosing the steps, 2 runs (89 atoms): 473 to 1,038 s each on 16 vCPUs (AMD EPYC, Intel Xeon).", "rev-vdW-DF2 relaxation of a slab in our DFT code (72 atoms): 34 s on 16 vCPUs (AMD EPYC).", "rev-vdW-DF2 single point on a slab in our DFT code, with a search for lower electronic states, 3 runs (72 to 89 atoms): 25 to 953 s each on 16 vCPUs (AMD EPYC, Intel Xeon).", "r²SCAN+rVV10 single point on a slab in our DFT code, with a search for lower electronic states, 2 runs (72 to 89 atoms): 122 to 177 s each on 16 vCPUs (AMD EPYC).", "optB88-vdW single point on a slab in our DFT code, with a search for lower electronic states, 2 runs (72 to 89 atoms): 38 to 58 s each on 16 vCPUs (AMD EPYC).", "RPBE single point on a slab in our DFT code, with a search for lower electronic states, 2 runs (72 to 89 atoms): 29 to 100 s each on 16 vCPUs (AMD EPYC, Intel Xeon).", "searches for saddles and their ends with a learned potential, and not DFT (89 atoms): 19 s on one shared H100.", "rev-vdW-DF2 force constants of an adsorbate by finite differences in our DFT code, 3 runs (89 atoms): 731 to 2,009 s each on 16 vCPUs (AMD EPYC, Intel Xeon)."]}